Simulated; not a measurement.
{"property": "formation energy and charge levels of a defect in a 2D semiconductor or insulator", "host": "monolayer PtSe₂ (1T)", "formula": "PtSe2", "defect": "Os on a site of Pt beside a vacancy on a site of Se", "symbol": "Os_Pt–v_Se", "series": ["Atoms on a site of Pt, beside a vacancy on a site of Se, in monolayer PtSe₂, with what is put in changing", "Monolayers with Os on the site of a cation beside a vacancy on the site of an anion, with the host changing"], "method": "Plane-wave PAW DFT in our DFT code, on a free-standing monolayer that repeats only in its plane, with no symmetry and no vibrations. r²SCAN+rVV10 made 77 rough relaxations in a cell of 36 sites at one k-point, from different sites, remade bonds, random moves and net spins, and from the lowest neutral shapes among 120 relaxations in a learned potential. The search had no starts from the learned potential PET-MAD. In 3,051 other cases its starts gave a neutral form over 0.1 eV (4% of a typical gap) below the other first starts' in 1.0%, and such a form of another defect in 2.4%. That test covered only neutral states. r²SCAN+rVV10 relaxed the lowest few at each charge in the main cell of 75 sites at Γ, and HSE06, which has no dispersion here, relaxed the lowest few of those, and each charge's shape at the next. r²SCAN+rVV10 also tried HSE06's lowest. rev-vdW-DF2 relaxed only r²SCAN+rVV10's lowest, or failing that HSE06's. Each of these three functionals has its own lattice, which is held. Forces were brought under 0.025 eV/Å. The charges from −2 to +2 were tried. The screened hybrid is a single point on HSE06's structure. It is r²SCAN with a share of exact exchange that follows the sheet's calculated screening, from 6% at short range to 100% at long range. Spin–orbit coupling is only in the values that name it, which are single points with any moment along the normal. Each listed charge's lowest state in the main cell was tested by our DFT code's search for lower electronic states. A charged cell is corrected to a lone defect by our own form of the dielectric-slab correction (after Komsa and others, Phys. Rev. X 4, 031044), with r²SCAN+rVV10's static polarisabilities and the far atoms' potentials.", "lab_check_and_known_error": "This kind missed its lab check for levels, sites and ionisation energies, and passed it for the type of doping. The levels were measured by tunnelling in Mo and W dichalcogenides on substrates, while these sheets are free, and are themselves uncertain by 0.1 to 0.35 eV. With spin–orbit shifts added, HSE06's one-electron levels missed 21 measured depths by 0.30 eV on average (14% of the gap, against a mark of 10%), mostly by being shallower, and ordered 87% of clearly different pairs rightly. Its charge transition levels missed 12 by 0.29 eV (15%), the screened hybrid's by 0.27 (14%), and both ordered only 55% rightly. HSE06 had the measured type of doping in 24 of 26 cases, and the site, shape or spin in 10 of 14, some of them measured on thicker crystals, and two hosts' ionisation energies missed by 3% on average. Before doubtful measurements were set aside those were 25 of 29, 10 of 15 and, for three hosts, 6%. No formation energy was checked against a measurement. In r²SCAN+rVV10, and mostly in Mo and W dichalcogenides, a cell about twice as large moved formation energies and levels by 0.02 eV on average (under 1% of the mean energy or gap), though a shallow carrier's can move by 0.2. In that functional VASP repeated 49 formation energies to 0.02 eV on average (0.7% of their mean size), and 99 levels to under 0.01 eV (0.3% of the gap). In 59 cases from across this kind, a search with three times the starts found an HSE06 state that was over 0.1 eV lower (4% of a typical gap) at 10 of 195 charges, by up to 0.85 eV, though at none in a Mo or W dichalcogenide.", "definitions": "A defect counts as named while its guests stay near their sites and no other atom leaves its own by most of a bond. Other defects of the same atoms, such as swaps, weren't searched in full. Charge transition levels are thermodynamic, between the lowest shapes and spins found at each charge, and include the weakly screened energy of charging a sheet in vacuum. Of the band gaps, only the screened hybrid's and G₀W₀'s have that energy too, so a level just beyond another method's edge (a negative depth) can be inside a free sheet's gap. The screened hybrid's depths can be a few tenths of an eV too large, as its gap is mostly wider than G₀W₀'s and lacks spin–orbit coupling. A substrate or a dielectric would narrow the gap, and make donors and acceptors shallower. A carrier spreads over the cell if its mean weight on the outer half of the atoms is over 60% of that on all. A charge that is only such a carrier isn't counted, and a method that doesn't hold a charge has no value for its levels. A defect that is positive at mid-gap acts as a donor, and one that is negative as an acceptor, while a neutral one may still be a deep trap. There two charges are given where a level lies within 0.1 eV, and a neutral defect's spread carrier counts as given up. The screening length is 2π times the in-plane polarisability. One-electron levels are Kohn–Sham eigenvalues above that method's valence band, aligned by the far atoms with no charge correction. They're among the ten bands on either side of the last filled one, less those that spread over the cell. Without spin or spin–orbit coupling each holds two electrons. HSE06's solid reservoirs have r²SCAN+rVV10's cells, which are scaled to its own minimum unless they hold layers, chains or molecules. In a limit that is rich in one of the host's elements, the monolayer sets the other's, and no further compound is considered. A method in which the monolayer is unstable against its elements has no such limits. Heights count from the bent sheet, and nearest atoms are in Å from the defect's middle, with z along the normal. Moments are Hirshfeld's. A small v is a vacancy.", "notes": ["HSE06 suits metals poorly, so its formation energies that rest on metallic Pt are less sure, though the levels don't rest on that. In HSE06, r²SCAN+rVV10 and rev-vdW-DF2 that metal has a cohesion of about 4.9, 6.1 and 5.9 eV an atom.", "HSE06 suits metals poorly, so its formation energies that rest on metallic Os are less sure, though the levels don't rest on that. In HSE06, r²SCAN+rVV10 and rev-vdW-DF2 that metal has a cohesion of about 7.5, 8.6 and 8.7 eV an atom.", "Os_Pt–v_Se(+2) is counted, in r²SCAN+rVV10 and the runs that start from it, with a net spin of 0 μB and another shape. There: One Os lies 0.30 Å along the normal and 0.61 Å sideways from a site of Pt, with 5 Se at 2.31, 2.46 (×2) and 2.48 (×2) Å and 2 Pt at 3.09 Å. A site of Se is empty, and around it Pt–Pt is 3.54 Å, against 3.68 Å in the perfect sheet. The two sites are 2.51 Å apart.", "Os_Pt–v_Se(+2) fits the model of its charge poorly, so its correction is less sure.", "Os_Pt–v_Se(+1) has another spin within 0.05 eV in HSE06, so its spin is undecided.", "Os_Pt–v_Se(0) is counted, in r²SCAN+rVV10 and the runs that start from it, with a net spin of 2 μB.", "Os_Pt–v_Se(0) has another spin within 0.05 eV in HSE06, so its spin is undecided.", "Os_Pt–v_Se(0) has opposed moments in HSE06, which favours them, so it may be a broken-symmetry stand-in for the true spin state. Its largest moment is 0.8 μB there, and 1.0 in r²SCAN+rVV10."], "host_values": {"lattice_constants_Å": {"HSE06": [3.692], "r²SCAN+rVV10": [3.684], "rev-vdW-DF2": [3.719]}, "bonds_in_HSE06_Å": {"Pt–Se": [2.5]}, "band_gap_eV": {"HSE06": 1.98, "screened hybrid": 2.47, "r²SCAN+rVV10": 1.57, "rev-vdW-DF2": 1.3, "r²SCAN+rVV10 with spin–orbit coupling": 1.4, "G₀W₀ from r²SCAN, on HSE06's structure": 2.35}, "valence_band_from_the_vacuum_eV": {"HSE06": -6.13, "screened hybrid": -6.44, "r²SCAN+rVV10": -5.95, "rev-vdW-DF2": -5.86, "r²SCAN+rVV10 with spin–orbit coupling": -5.75}, "static_screening_length_in_r²SCAN+rVV10_Å": 45.9, "formation_energy_eV_per_formula_unit": {"HSE06": -1.55, "r²SCAN+rVV10": -1.06, "rev-vdW-DF2": -0.88}}, "formation_energy_when_neutral_eV": {"caution": "Some of these results are doubtful; see the notes after them.", "from hcp Os, fcc Pt and solid Se (P3_121)": {"HSE06": 3.91, "r²SCAN+rVV10": 3.9, "rev-vdW-DF2": 3.71}, "on the two limits": "They are lower bounds, since a guest's own compounds with the host's elements may form first, which can raise them by several eV.", "Pt-rich, with Os from hcp Os": {"HSE06": 3.13, "r²SCAN+rVV10": 3.36, "rev-vdW-DF2": 3.27}, "Se-rich, with Os from hcp Os": {"HSE06": 2.36, "r²SCAN+rVV10": 2.83, "rev-vdW-DF2": 2.83}, "notes_on_the_results": {"caution": ["The defect overlaps its images, so this value depends on the cell's size. In r²SCAN+rVV10 it moves by +0.20 eV from Γ to the zone's boundary. At the charge 0, r²SCAN+rVV10 has another shape or spin than HSE06, and rev-vdW-DF2 starts from that."]}}, "energy_to_part_it_into_its_two_neutral_defects_eV": {"HSE06": 0.06, "r²SCAN+rVV10": 0.03, "rev-vdW-DF2": 0.08}, "charge_with_the_Fermi_level_at_mid_gap": {"HSE06": "0", "screened hybrid": "0", "r²SCAN+rVV10": "0", "rev-vdW-DF2": "0"}, "charges_stable_within_the_gap": {"HSE06": [1, 0, -1], "screened hybrid": [1, 0, -1]}, "charge_transition_levels": [{"transition": "(+2/+1)", "caution": "Some of these results are doubtful; see the notes after them.", "from_the_vacuum_eV": {"HSE06": -6.57, "screened hybrid": -6.61, "r²SCAN+rVV10": -6.51, "rev-vdW-DF2": -6.33, "r²SCAN+rVV10 with spin–orbit coupling": -6.57}, "above_the_valence_band_eV": {"HSE06": -0.44, "screened hybrid": -0.17, "r²SCAN+rVV10": -0.56, "rev-vdW-DF2": -0.47, "r²SCAN+rVV10 with spin–orbit coupling": -0.81}, "below_the_conduction_band_eV": {"HSE06": 2.42, "screened hybrid": 2.65, "r²SCAN+rVV10": 2.13, "rev-vdW-DF2": 1.77, "r²SCAN+rVV10 with spin–orbit coupling": 2.21}, "notes_on_the_results": {"caution": ["At the charge +2, r²SCAN+rVV10 has another shape or spin than HSE06, and rev-vdW-DF2 starts from that."]}}, {"transition": "(+1/0)", "caution": "Some of these results are doubtful; see the notes after them.", "from_the_vacuum_eV": {"HSE06": -5.71, "screened hybrid": -5.7, "r²SCAN+rVV10": -5.71, "rev-vdW-DF2": -5.73, "r²SCAN+rVV10 with spin–orbit coupling": -5.7}, "above_the_valence_band_eV": {"HSE06": 0.42, "screened hybrid": 0.74, "r²SCAN+rVV10": 0.24, "rev-vdW-DF2": 0.13, "r²SCAN+rVV10 with spin–orbit coupling": 0.05}, "below_the_conduction_band_eV": {"HSE06": 1.56, "screened hybrid": 1.73, "r²SCAN+rVV10": 1.33, "rev-vdW-DF2": 1.17, "r²SCAN+rVV10 with spin–orbit coupling": 1.35}, "notes_on_the_results": {"caution": ["At the charge 0, r²SCAN+rVV10 has another shape or spin than HSE06, and rev-vdW-DF2 starts from that."]}}, {"transition": "(0/-1)", "caution": "Some of these results are doubtful; see the notes after them.", "from_the_vacuum_eV": {"HSE06": -4.94, "screened hybrid": -4.96, "r²SCAN+rVV10": -4.93, "rev-vdW-DF2": -4.97, "r²SCAN+rVV10 with spin–orbit coupling": -4.88}, "above_the_valence_band_eV": {"HSE06": 1.2, "screened hybrid": 1.48, "r²SCAN+rVV10": 1.02, "rev-vdW-DF2": 0.9, "r²SCAN+rVV10 with spin–orbit coupling": 0.87}, "below_the_conduction_band_eV": {"HSE06": 0.78, "screened hybrid": 0.99, "r²SCAN+rVV10": 0.55, "rev-vdW-DF2": 0.41, "r²SCAN+rVV10 with spin–orbit coupling": 0.53}, "notes_on_the_results": {"caution": ["At the charge 0, r²SCAN+rVV10 has another shape or spin than HSE06, and rev-vdW-DF2 starts from that."]}}, {"transition": "(-1/-2)", "from_the_vacuum_eV": {"HSE06": -3.8, "screened hybrid": -3.87, "r²SCAN+rVV10": -3.87, "rev-vdW-DF2": -3.98, "r²SCAN+rVV10 with spin–orbit coupling": -3.83}, "above_the_valence_band_eV": {"HSE06": 2.34, "screened hybrid": 2.58, "r²SCAN+rVV10": 2.08, "rev-vdW-DF2": 1.88, "r²SCAN+rVV10 with spin–orbit coupling": 1.92}, "below_the_conduction_band_eV": {"HSE06": -0.36, "screened hybrid": -0.1, "r²SCAN+rVV10": -0.51, "rev-vdW-DF2": -0.57, "r²SCAN+rVV10 with spin–orbit coupling": -0.52}}], "agreement_of_the_methods": "HSE06, r²SCAN+rVV10 and rev-vdW-DF2 agree on the sign of the formation energy from the elements, and span 0.20 eV, or 5% of the largest. HSE06, screened hybrid, r²SCAN+rVV10 and rev-vdW-DF2 agree on its charge at mid-gap. From the vacuum, the 4 functionals' (+2/+1) levels span 0.28 eV, or 14% of HSE06's gap. From the vacuum, the 4 functionals' (+1/0) levels span 0.03 eV, or 2% of HSE06's gap. From the vacuum, the 4 functionals' (0/-1) levels span 0.04 eV, or 2% of HSE06's gap. From the vacuum, the 4 functionals' (-1/-2) levels span 0.18 eV, or 9% of HSE06's gap.", "states": [{"charge": 2, "method": "HSE06", "net_spin_μB": 2, "structure": "One Os lies 0.27 Å along the normal and 0.26 Å sideways from a site of Pt, with 5 Se at 2.35, 2.45 (×2) and 2.51 (×2) Å. A site of Se is empty, and around it Pt–Pt is 3.70 Å, against 3.69 Å in the perfect sheet. The two sites are 2.50 Å apart.", "largest_moments_μB": ["Os 1.15", "Se 0.09", "Se 0.08", "Se 0.08", "Se 0.08", "Se 0.08", "Se 0.07"], "Bader_charges_e": ["Os +0.53"], "one_electron_levels_in_the_gap_eV": {"HSE06": ["0.01: up, filled, 73% on Se, 15% on Pt, 12% on Os", "0.06: up, filled, 72% on Se, 14% on Os, 13% on Pt", "0.71: up, empty, 65% on Se, 30% on Pt, 5% on Os", "1.41: up, empty, 57% on Se, 42% on Pt", "1.77: up, empty, 54% on Se, 27% on Pt, 19% on Os", "0.04: down, filled, 56% on Se, 28% on Os, 16% on Pt", "0.74: down, empty, 60% on Se, 34% on Pt, 6% on Os", "1.26: down, empty, 52% on Se, 25% on Os, 23% on Pt", "1.34: down, empty, 45% on Se, 37% on Os, 17% on Pt", "1.52: down, empty, 50% on Se, 36% on Pt, 14% on Os", "1.91: down, empty, 55% on Se, 31% on Pt, 14% on Os"], "r²SCAN+rVV10 with spin–orbit coupling": ["0.11: filled", "0.16: filled", "0.41: empty", "0.49: empty", "0.66: empty", "0.71: empty", "0.82: empty", "0.99: empty", "1.04: empty", "1.08: empty", "1.23 (×2): empty", "1.36 (×2): empty"]}, "charge_correction_eV": 2.87, "nearest_atoms": ["Os 0.00 -1.20 -0.31", "Se 0.00 -3.20 -1.54", "Se 1.79 -1.99 1.25", "Se -1.79 -1.99 1.25", "Se 1.84 0.09 -1.29", "Se -1.84 0.09 -1.29", "Pt -1.85 2.27 -0.08", "Pt 1.85 2.27 -0.08", "Se 0.00 3.32 -1.34", "Pt 1.84 -4.14 -0.09", "Pt -1.84 -4.14 -0.09", "Se 3.63 1.21 1.27", "Se -3.63 1.21 1.27", "Se -1.83 4.34 1.25", "Se 1.83 4.34 1.25", "Pt 3.70 -0.94 0.01", "Pt -3.70 -0.94 0.01"], "next_states_found": [{"higher_by_eV": {"HSE06": 0.06}, "net_spin_μB": 2, "structure": "One Os lies 0.27 Å along the normal and 0.63 Å sideways from a site of Pt, with 5 Se at 2.31 and 2.46 (×4) Å and 2 Pt at 3.10 Å. A site of Se is empty, and around it Pt–Pt is 3.55 Å, against 3.69 Å in the perfect sheet. The two sites are 2.50 Å apart."}, {"higher_by_eV": {"HSE06": 0.07}, "net_spin_μB": 0, "structure": "One Os lies 0.28 Å along the normal and 0.63 Å sideways from a site of Pt, with 5 Se at 2.31, 2.46 (×2) and 2.48 (×2) Å and 2 Pt at 3.09 Å. A site of Se is empty, and around it Pt–Pt is 3.55 Å, against 3.69 Å in the perfect sheet. The two sites are 2.50 Å apart. Its moments are opposed (a broken-symmetry state), so this isn't a true gap between multiplets."}]}, {"charge": 1, "method": "HSE06", "net_spin_μB": 3, "structure": "One Os lies 0.25 Å along the normal and 0.23 Å sideways from a site of Pt, with 5 Se at 2.36, 2.45 (×2) and 2.51 (×2) Å. A site of Se is empty, and around it Pt–Pt is 3.62 Å, against 3.69 Å in the perfect sheet. The two sites are 2.50 Å apart.", "largest_moments_μB": ["Os 1.24", "Se 0.16", "Se 0.16", "Pt 0.16", "Pt 0.16", "Se 0.11", "Se 0.11"], "Bader_charges_e": ["Os +0.55"], "one_electron_levels_in_the_gap_eV": {"HSE06": ["0.06: up, filled, 73% on Se, 14% on Os, 13% on Pt", "0.38: up, filled, 67% on Se, 29% on Pt", "1.30: up, empty, 56% on Se, 43% on Pt", "1.80: up, empty, 54% on Se, 27% on Pt, 18% on Os", "0.12: down, filled, 54% on Se, 31% on Os, 15% on Pt", "1.01: down, empty, 57% on Se, 35% on Pt, 7% on Os", "1.33: down, empty, 47% on Se, 35% on Os, 18% on Pt", "1.40: down, empty, 43% on Se, 39% on Os, 18% on Pt", "1.82: down, empty, 55% on Se, 41% on Pt"], "r²SCAN+rVV10 with spin–orbit coupling": ["0.05: filled", "0.12: filled", "0.18: filled", "0.42: empty", "0.66: empty", "0.75: empty", "0.85: empty", "1.15: empty", "1.28: empty", "1.39: empty"]}, "charge_correction_eV": 0.72, "nearest_atoms": ["Os 0.00 -1.18 -0.30", "Se 0.00 -3.20 -1.52", "Se 1.80 -1.99 1.26", "Se -1.80 -1.99 1.26", "Se 1.84 0.08 -1.32", "Se -1.83 0.08 -1.32", "Pt 1.81 2.24 -0.07", "Pt -1.81 2.24 -0.07", "Se 0.00 3.31 -1.35", "Pt 1.83 -4.14 -0.08", "Pt -1.83 -4.14 -0.08", "Se 3.62 1.19 1.28", "Se -3.62 1.19 1.28", "Se -1.82 4.33 1.26", "Se 1.82 4.33 1.26", "Pt 3.68 -0.95 -0.01", "Pt -3.68 -0.95 -0.01"], "next_states_found": [{"higher_by_eV": {"HSE06": 0.01}, "net_spin_μB": 1, "structure": "One Os lies 0.35 Å along the normal and 0.15 Å sideways from a site of Pt, with 5 Se at 2.37, 2.42 (×2) and 2.53 (×2) Å. A site of Se is empty, and around it Pt–Pt is 3.63 Å, against 3.69 Å in the perfect sheet. The two sites are 2.50 Å apart."}, {"higher_by_eV": {"HSE06": 0.33}, "net_spin_μB": 1, "structure": "One Os lies 0.27 Å along the normal and 0.61 Å sideways from a site of Pt, with 5 Se at 2.31 and 2.46 (×4) Å and 2 Pt at 3.12 Å. A site of Se is empty, and around it Pt–Pt is 3.57 Å, against 3.69 Å in the perfect sheet. The two sites are 2.50 Å apart. Its moments are opposed (a broken-symmetry state), so this isn't a true gap between multiplets."}]}, {"charge": 0, "method": "HSE06", "net_spin_μB": 0, "structure": "One Os lies 0.20 Å along the normal and 0.05 Å sideways from a site of Pt, with 5 Se at 2.41, 2.43 (×2) and 2.54 (×2) Å. A site of Se is empty, and around it Pt–Pt is 3.65 Å, against 3.69 Å in the perfect sheet. The two sites are 2.50 Å apart.", "largest_moments_μB": ["Os 0.75", "Se -0.17", "Se -0.17", "Pt -0.16", "Pt -0.16"], "Bader_charges_e": ["Os +0.50"], "one_electron_levels_in_the_gap_eV": {"HSE06": ["0.02: up, filled, 68% on Se, 16% on Os, 16% on Pt", "0.07: up, filled, 59% on Se, 26% on Os, 15% on Pt", "0.20: up, filled, 64% on Se, 23% on Os, 13% on Pt", "1.04: up, empty, 59% on Se, 34% on Pt, 6% on Os", "1.87: up, empty, 56% on Se, 42% on Pt", "0.23: down, filled, 52% on Se, 35% on Os, 14% on Pt", "0.38 (×2): down, filled, 57% on Se, 23% on Pt, 20% on Os", "1.43: down, empty, 53% on Se, 41% on Pt, 6% on Os", "1.58: down, empty, 40% on Os, 38% on Se, 21% on Pt"], "r²SCAN+rVV10 with spin–orbit coupling": ["0.01: filled", "0.08: filled", "0.16: filled", "0.33: filled", "0.37: filled", "0.62: empty", "0.79: empty", "1.11: empty", "1.19: empty"]}, "nearest_atoms": ["Os 0.00 -1.04 -0.25", "Se 1.78 -2.10 1.22", "Se -1.78 -2.10 1.23", "Se 0.00 -3.20 -1.31", "Se 1.88 0.00 -1.38", "Se -1.87 0.01 -1.40", "Pt 1.83 2.11 -0.10", "Pt -1.82 2.11 -0.10", "Se 0.00 3.18 -1.35", "Se 3.63 1.05 1.25", "Se -3.62 1.05 1.25", "Se -1.81 4.20 1.27", "Se 1.82 4.21 1.27", "Pt 1.84 -4.28 -0.02", "Pt -1.83 -4.28 -0.02", "Pt -3.68 -1.08 -0.04", "Pt 3.69 -1.08 -0.04"], "next_states_found": [{"higher_by_eV": {"HSE06": 0.04}, "net_spin_μB": 2, "structure": "One Os lies 0.31 Å along the normal and 0.08 Å sideways from a site of Pt, with 5 Se at 2.39, 2.41, 2.43 and 2.54 (×2) Å. A site of Se is empty, and around it Pt–Pt is 3.61 Å, against 3.69 Å in the perfect sheet. The two sites are 2.50 Å apart."}, {"higher_by_eV": {"HSE06": 0.14}, "net_spin_μB": 0, "structure": "One Os lies 0.39 Å along the normal and 0.12 Å sideways from a site of Pt, with 5 Se at 2.34, 2.40 (×2), 2.51 and 2.62 Å. A site of Se is empty, and around it Pt–Pt is 3.62 Å, against 3.69 Å in the perfect sheet. The two sites are 2.50 Å apart."}]}, {"charge": -1, "method": "HSE06", "net_spin_μB": 1, "structure": "One Os lies 0.19 Å along the normal and 0.05 Å sideways from a site of Pt, with 5 Se at 2.41, 2.43 (×2) and 2.54 (×2) Å. A site of Se is empty, and around it Pt–Pt is 3.61 Å, against 3.69 Å in the perfect sheet. The two sites are 2.50 Å apart.", "largest_moments_μB": ["Os 0.77", "Pt -0.22", "Pt 0.22", "Se 0.22", "Se -0.22"], "Bader_charges_e": ["Os +0.51"], "one_electron_levels_in_the_gap_eV": {"HSE06": ["0.05: up, filled, 62% on Se, 19% on Os, 19% on Pt", "0.14: up, filled, 55% on Se, 30% on Os, 15% on Pt", "0.26: up, filled, 61% on Se, 26% on Os, 13% on Pt", "0.62: up, filled, 62% on Se, 31% on Pt, 6% on Os", "1.80: up, empty, 55% on Se, 42% on Pt", "0.33: down, filled, 48% on Se, 39% on Os, 14% on Pt", "0.44: down, filled, 53% on Se, 33% on Os, 14% on Pt", "0.60: down, filled, 58% on Se, 33% on Pt, 9% on Os", "1.67: down, empty, 39% on Se, 37% on Os, 24% on Pt", "1.82: down, empty, 54% on Se, 41% on Pt, 5% on Os"], "r²SCAN+rVV10 with spin–orbit coupling": ["0.12 (×2): filled", "0.22: filled", "0.29: filled", "0.44 (×2): filled", "0.53: filled", "0.95: empty", "1.26 (×2): empty"]}, "charge_correction_eV": 0.75, "nearest_atoms": ["Os -0.01 -1.04 -0.24", "Se 1.79 -2.09 1.23", "Se -1.79 -2.08 1.24", "Se 0.01 -3.21 -1.29", "Se 1.86 0.00 -1.40", "Se -1.87 0.00 -1.41", "Pt 1.81 2.10 -0.11", "Pt -1.80 2.10 -0.12", "Se 0.00 3.17 -1.37", "Se 3.62 1.04 1.24", "Se -3.61 1.05 1.24", "Se -1.81 4.20 1.24", "Se 1.82 4.20 1.24", "Pt -1.83 -4.27 0.00", "Pt -3.67 -1.08 -0.05", "Pt 3.68 -1.08 -0.05", "Pt 1.84 -4.27 0.00"]}, {"charge": -2, "method": "HSE06", "net_spin_μB": 0, "structure": "One Os lies 0.13 Å along the normal and 0.10 Å sideways from a site of Pt, with 5 Se at 2.40, 2.42 (×2) and 2.53 (×2) Å. A site of Se is empty, and around it Pt–Pt is 3.59 Å, against 3.69 Å in the perfect sheet. The two sites are 2.50 Å apart.", "Bader_charges_e": ["Os +0.37"], "one_electron_levels_in_the_gap_eV": {"HSE06": ["0.03: filled, 88% on Se, 11% on Pt", "0.09: filled, 84% on Se, 14% on Pt", "0.56: filled, 48% on Se, 35% on Os, 17% on Pt", "0.66: filled, 47% on Se, 39% on Os, 15% on Pt", "0.74: filled, 37% on Os, 37% on Se, 26% on Pt", "0.90: filled, 51% on Se, 27% on Os, 21% on Pt", "1.84: empty, 54% on Se, 41% on Pt, 5% on Os"], "r²SCAN+rVV10 with spin–orbit coupling": ["0.04 (×2): filled", "0.35 (×2): filled", "0.44 (×2): filled", "0.58 (×2): filled", "0.85 (×2): filled", "1.33 (×2): empty"]}, "charge_correction_eV": 3.0, "nearest_atoms": ["Os 0.00 -1.02 -0.17", "Se 1.82 -2.08 1.23", "Se 0.00 -3.17 -1.24", "Se -1.82 -2.08 1.24", "Se 1.85 -0.06 -1.40", "Se -1.85 -0.06 -1.39", "Pt 1.79 2.05 -0.12", "Pt -1.79 2.05 -0.12", "Se 0.00 3.13 -1.37", "Se 3.61 1.02 1.24", "Se -3.61 1.02 1.24", "Se -1.80 4.17 1.25", "Se 1.80 4.17 1.25", "Pt 1.83 -4.27 0.02", "Pt -1.84 -4.27 0.02", "Pt -3.69 -1.10 -0.06", "Pt 3.69 -1.10 -0.06"]}], "lowest_neutral_shapes_of_the_search": [{"method": "r²SCAN+rVV10, roughly, in the small cell", "above_the_lowest_eV": 0.0, "net_spin_μB": 2, "structure": "One Os lies 0.05 Å along the normal and 0.07 Å sideways from a site of Pt, with 5 Se at 2.45 (×3) and 2.52 (×2) Å. A site of Se is empty, and around it Pt–Pt is 3.59 Å, against 3.68 Å in the perfect sheet. The two sites are 2.51 Å apart."}, {"method": "r²SCAN+rVV10, roughly, in the small cell", "above_the_lowest_eV": 1.64, "net_spin_μB": 0, "structure": "One Se lies 0.12 Å outwards and 1.35 Å sideways from a site of Se, with 2 Pt at 2.38 Å and 1 Os at 2.65 Å. From it, that site's other neighbours are 1 Pt at 3.82 Å. One Os lies 0.32 Å along the normal and 0.50 Å sideways from a site of Pt, with 6 Se at 2.49, 2.51, 2.59 (×2), 2.62 and 2.65 Å and 2 Pt at 3.17 Å. A site of Se is empty, and around it Pt–Pt is 3.89 Å, against 3.68 Å in the perfect sheet."}, {"method": "r²SCAN+rVV10, roughly, in the small cell", "above_the_lowest_eV": 2.5, "net_spin_μB": 0, "structure": "One Se lies 0.95 Å along the normal and 0.38 Å sideways from a site of Pt, with 1 Os at 2.23 Å and 2 Se at 2.56 and 2.64 Å. From it, that site's other neighbours are 2 Se at 3.45 and 3.53 Å. One Os lies 0.16 Å from the sheet's middle plane, in a hollow, with 4 Se at 2.23, 2.40, 2.42 and 3.01 Å and 2 Pt at 2.52 and 2.64 Å. A site of Se is empty, and around it Pt–Pt is 3.75 Å, against 3.68 Å in the perfect sheet. A site of Se is empty, and around it Pt–Pt is 3.88 Å, against 3.68 Å in the perfect sheet. The sheet bends by 0.2 Å across the cell."}], "run_times": ["r²SCAN+rVV10 single point in our DFT code (36 atoms): 16 s on 4 vCPUs (AMD EPYC).", "r²SCAN+rVV10 rough relaxations of the search, up to eight in turn, in our DFT code, 18 runs (35 atoms): 60 to 1,295 s each on 4 vCPUs (AMD EPYC 9755).", "relaxations with a learned potential, and not DFT (35 atoms): 2 s on one shared H100.", "r²SCAN+rVV10 single point in our DFT code, 7 runs (74 to 75 atoms): 33 to 192 s each on 16 vCPUs (AMD EPYC, AMD EPYC 9755, Intel Xeon 6975P-C).", "r²SCAN+rVV10 relaxation in our DFT code, 13 runs (74 atoms): 102 to 746 s each on 16 vCPUs (AMD EPYC 9755, Intel Xeon 6975P-C).", "HSE06 single point in our DFT code (75 atoms): 15 s on one H200.", "HSE06 relaxation in our DFT code, 17 runs (74 atoms): 13 to 35 s each on one H100.", "HSE06 search for a lower electronic state in our DFT code, 6 runs (74 atoms): 27 to 93 s each on one H100.", "r²SCAN+rVV10 search for a lower electronic state in our DFT code, 8 runs (74 atoms): 388 to 1,142 s each on 16 vCPUs (AMD EPYC 9755, Intel Xeon 6975P-C).", "screened hybrid single point in our DFT code (75 atoms): 23 s on one H200.", "screened hybrid single point with a search for a lower electronic state in our DFT code, 5 runs (74 atoms): 54 to 142 s each on one H100.", "rev-vdW-DF2 single point in our DFT code (75 atoms): 21 s on 16 vCPUs (AMD EPYC).", "rev-vdW-DF2 relaxation with a search for a lower electronic state in our DFT code, 5 runs (74 atoms): 55 to 299 s each on 16 vCPUs (AMD EPYC 9755, Intel Xeon 6975P-C).", "r²SCAN+rVV10 spin–orbit single point in our DFT code (75 atoms): 12 s on one H100.", "r²SCAN+rVV10 spin–orbit single point with a search for a lower electronic state in our DFT code, 5 runs (74 atoms): 23 to 64 s each on one H100."]}